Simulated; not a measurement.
{"series": "Binding of L, with a charge of −1, to give Ga(III) with 5 × L, at a net charge of −2", "what_changes": "the ligand L", "about": "These values are gathered from the members' own records, and the series may have further members that aren't given here. A pair of members is compared in the methods that have both. The methods disagree on it if two put it in opposite orders, each by more than any stated margin, and it's otherwise too close to tell if one is within that margin. Signs are counted likewise. A percentage is null where the mean size is within the margin. Agreement between methods doesn't show that they're right.", "quantities": [{"quantity": "log₁₀ K of binding, with 12 outer waters", "methods_and_checks": ["Single points in def2-TZVPD and SMD water, with any CCSD(T) in a local approximation (DLPNO) and near its basis limit, on B3LYP-D4's structures and vibrations of the lowest forms that a learned potential proposed, at 25 °C. Any CCSD(T) has ωB97M-V's outer waters. All methods share their arrangements, which scatter by about 6 kJ/mol a solute, so small differences between members may be chance. Against 553 binding constants that were measured, or follow from measured constants, ωB97M-V's values with 12 outer waters were 2.5 powers of ten off on average (50% of their mean size), with a mean error of +1.8. The other methods' average misses were: PBE0-D3(BJ) 3.3, r²SCAN-D4 2.9, CCSD(T) 2.5 (on 131). Between like-charged cases that differ only in the ion or the ligand, the 2741 changes were off by 67% of their measured mean size, and 92% of the 1754 of a power of ten or more had the right sign. Within one oxidation state, the 2708 changes were off by 67% of their measured mean size, and 92% of the 1736 of a power of ten or more had the right sign. The check of ωB97M-V, whose marks were 2 powers of ten, 50% and 85%, was missed."], "members": [{"member": "chloride, as Cl⁻", "note": "[GaCl₄]⁻ + Cl⁻ ⇌ [GaCl₅]²⁻. Its record lists a doubt.", "ωB97M-V": -5.4, "PBE0-D3(BJ)": -6.8, "r²SCAN-D4": -6.2, "CCSD(T)": -7.1}, {"member": "fluoride, as F⁻", "note": "[GaF₄(H₂O)₂]⁻ + F⁻ ⇌ [GaF₅(H₂O)]²⁻ + H₂O.", "ωB97M-V": -2.1, "PBE0-D3(BJ)": -3.0, "r²SCAN-D4": -2.7}], "agreement": {"margin": 0.5, "all methods": {"on_each_member's_sign": {"agree": 2, "disagree": 0}, "on_each_pair's_order": {"agree": 1, "disagree": 0}}, "PBE0-D3(BJ) against ωB97M-V": {"on_each_member's_sign": {"agree": 2, "disagree": 0}, "on_each_pair's_order": {"agree": 1, "disagree": 0}, "mean_difference": -1.15, "mean_absolute_difference_as_percent_of_the_mean_size": 30.7, "mean_absolute_difference_in_changes_between_members_as_percent_of_their_mean_size": 15.2}, "r²SCAN-D4 against ωB97M-V": {"on_each_member's_sign": {"agree": 2, "disagree": 0}, "on_each_pair's_order": {"agree": 1, "disagree": 0}, "mean_difference": -0.7, "mean_absolute_difference_as_percent_of_the_mean_size": 18.7, "mean_absolute_difference_in_changes_between_members_as_percent_of_their_mean_size": 6.1}}}, {"quantity": "log₁₀ K of binding, with no outer waters", "methods_and_checks": ["Single points in def2-TZVPD and SMD water, with any CCSD(T) in a local approximation (DLPNO) and near its basis limit, on B3LYP-D4's structures and vibrations of the lowest forms that a learned potential proposed, at 25 °C. Each species' form was chosen by ωB97M-V, allowing for outer waters, and so needn't be its lowest without them, or in another method. Against 553 binding constants that were measured, or follow from measured constants, ωB97M-V's values with no outer waters were 9.3 powers of ten off on average (185% of their mean size), with a mean error of +9.3. The other methods' average misses were: PBE0-D3(BJ) 10.0, r²SCAN-D4 10.1, LC-ωPBE-D3(BJ) 10.4, CCSD(T) 9.1 (on 188). Between like-charged cases that differ only in the ion or the ligand, the 2741 changes were off by 121% of their measured mean size, and 93% of the 1754 of a power of ten or more had the right sign. Within one oxidation state, the 2708 changes were off by 120% of their measured mean size, and 93% of the 1736 of a power of ten or more had the right sign. The check of ωB97M-V, whose marks were 2 powers of ten, 50% and 85%, was missed."], "members": [{"member": "chloride, as Cl⁻", "note": "[GaCl₄]⁻ + Cl⁻ ⇌ [GaCl₅]²⁻. Its record lists a doubt.", "ωB97M-V": -7.3, "PBE0-D3(BJ)": -7.7, "r²SCAN-D4": -7.3, "LC-ωPBE-D3(BJ)": -8.9, "CCSD(T)": -9.0}, {"member": "fluoride, as F⁻", "note": "[GaF₄(H₂O)₂]⁻ + F⁻ ⇌ [GaF₅]²⁻ + 2 H₂O.", "ωB97M-V": 12.3, "PBE0-D3(BJ)": 13.3, "r²SCAN-D4": 12.6, "LC-ωPBE-D3(BJ)": 13.0, "CCSD(T)": 14.1}], "agreement": {"margin": 0.5, "all methods": {"on_each_member's_sign": {"agree": 2, "disagree": 0}, "on_each_pair's_order": {"agree": 1, "disagree": 0}}, "PBE0-D3(BJ) against ωB97M-V": {"on_each_member's_sign": {"agree": 2, "disagree": 0}, "on_each_pair's_order": {"agree": 1, "disagree": 0}, "mean_difference": 0.3, "mean_absolute_difference_as_percent_of_the_mean_size": 7.1, "mean_absolute_difference_in_changes_between_members_as_percent_of_their_mean_size": 7.1}, "r²SCAN-D4 against ωB97M-V": {"on_each_member's_sign": {"agree": 2, "disagree": 0}, "on_each_pair's_order": {"agree": 1, "disagree": 0}, "mean_difference": 0.15, "mean_absolute_difference_as_percent_of_the_mean_size": 1.5, "mean_absolute_difference_in_changes_between_members_as_percent_of_their_mean_size": 1.5}, "LC-ωPBE-D3(BJ) against ωB97M-V": {"on_each_member's_sign": {"agree": 2, "disagree": 0}, "on_each_pair's_order": {"agree": 1, "disagree": 0}, "mean_difference": -0.45, "mean_absolute_difference_as_percent_of_the_mean_size": 11.7, "mean_absolute_difference_in_changes_between_members_as_percent_of_their_mean_size": 11.7}, "CCSD(T) against ωB97M-V": {"on_each_member's_sign": {"agree": 2, "disagree": 0}, "on_each_pair's_order": {"agree": 1, "disagree": 0}, "mean_difference": 0.05, "mean_absolute_difference_as_percent_of_the_mean_size": 17.9, "mean_absolute_difference_in_changes_between_members_as_percent_of_their_mean_size": 17.9}}}, {"quantity": "the product's shortest bond from the centre to that ligand, in Å", "methods_and_checks": ["B3LYP-D4 in C-PCM water, with no outer waters. Each species' form was chosen by ωB97M-V, allowing for outer waters, and so needn't be its lowest without them, or in another method."], "members": [{"member": "chloride, as Cl⁻", "note": "In [GaCl₅]²⁻.", "B3LYP-D4": 2.284}, {"member": "fluoride, as F⁻", "note": "In [GaF₅]²⁻.", "B3LYP-D4": 1.863}]}]}